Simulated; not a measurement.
{"series": "Ni adatoms on metals' hcp (10-10) faces", "what_changes": "the substrate's metal", "about": "These values are gathered from the members' own records, and the series may have further members that aren't given here. A pair of members is compared in the methods that have both. The methods disagree on it if two put it in opposite orders, each by more than any stated margin, and it's otherwise too close to tell if one is within that margin. Signs are counted likewise. A percentage is null where the mean size is within the margin. Agreement between methods doesn't show that they're right.", "quantities": [{"quantity": "barrier for hopping, in the easiest direction, in eV", "methods_and_checks": ["Plane-wave PAW in the DFT code. Sites and paths were searched on a learned potential that was corrected to each member's first method, and were converged in every semilocal one, while any hybrid's values are single points. A barrier for hopping is the highest saddle on the lowest route that was found from the adatom's lowest site to a copy of it, less that site's energy. On flat faces, mostly of metals, r²SCAN+rVV10's barriers have a median error of 26% against 87 measurements, which misses our mark of 20%."], "members": [{"member": "Co(10-10)", "RPBE": 0.181, "r²SCAN+rVV10": 0.03}, {"member": "Ru(10-10)", "note": "Its own record lists a doubt.", "PBEsol": 0.376, "r²SCAN+rVV10": 0.399, "RPBE": 0.33}], "agreement": {"margin": 0.02, "r²SCAN+rVV10 against RPBE": {"on_each_member's_sign": {"agree": 2, "disagree": 0}, "on_each_pair's_order": {"agree": 1, "disagree": 0}, "mean_difference": -0.041, "mean_absolute_difference_as_percent_of_the_mean_size": 43.1, "mean_absolute_difference_in_changes_between_members_as_percent_of_their_mean_size": 147.7}}}, {"quantity": "barrier for hopping, in any other direction, in eV", "methods_and_checks": ["Plane-wave PAW in the DFT code. Sites and paths were searched on a learned potential that was corrected to each member's first method, and were converged in every semilocal one, while any hybrid's values are single points. A barrier for hopping is the highest saddle on the lowest route that was found from the adatom's lowest site to a copy of it, less that site's energy. On flat faces, mostly of metals, r²SCAN+rVV10's barriers have a median error of 26% against 87 measurements, which misses our mark of 20%."], "members": [{"member": "Co(10-10)", "RPBE": 0.809, "r²SCAN+rVV10": 0.839}, {"member": "Ru(10-10)", "note": "Its own record lists a doubt.", "PBEsol": 1.091, "r²SCAN+rVV10": 1.111, "RPBE": 0.911}], "agreement": {"margin": 0.02, "r²SCAN+rVV10 against RPBE": {"on_each_member's_sign": {"agree": 2, "disagree": 0}, "on_each_pair's_order": {"agree": 1, "disagree": 0}, "mean_difference": 0.115, "mean_absolute_difference_as_percent_of_the_mean_size": 13.4, "mean_absolute_difference_in_changes_between_members_as_percent_of_their_mean_size": 166.7}}}, {"quantity": "adsorption energy, in eV", "methods_and_checks": ["Plane-wave PAW in the DFT code. Sites and paths were searched on a learned potential that was corrected to each member's first method, and were converged in every semilocal one, while any hybrid's values are single points. An adsorption energy is from the clean slab and the free atom, and is negative where the atom binds. Against 26 measured adsorption energies of metal atoms, nearly all on metals, r²SCAN+rVV10's median error is 26% (0.53 eV; always guessing the measured median gives 15%), and it binds too strongly in 21. That misses our mark of 10%."], "members": [{"member": "Co(10-10)", "RPBE": -3.637, "r²SCAN+rVV10": -4.079}, {"member": "Ru(10-10)", "note": "Its own record lists a doubt.", "PBEsol": -5.214, "r²SCAN+rVV10": -4.503, "RPBE": -4.001}], "agreement": {"margin": 0.02, "all methods": {"on_each_member's_sign": {"agree": 2, "disagree": 0}, "on_each_pair's_order": {"agree": 1, "disagree": 0}}, "r²SCAN+rVV10 against RPBE": {"on_each_member's_sign": {"agree": 2, "disagree": 0}, "on_each_pair's_order": {"agree": 1, "disagree": 0}, "mean_difference": -0.472, "mean_absolute_difference_as_percent_of_the_mean_size": 12.4, "mean_absolute_difference_in_changes_between_members_as_percent_of_their_mean_size": 16.5}}}]}